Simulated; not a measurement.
{"formula": "Mo2NiPd6", "space_group": "Fmmm", "property": "relaxed structure and formation energy", "method": {"name": "r²SCAN", "program": "dft", "known_error": "On magnetic metals in our tests, it missed measured formation enthalpies by 0.08 eV per atom and volumes by 2% on average. Its competing phases and elements may have used any of our builds. Put on one zero, their energies agreed within 0.13 meV per atom in nine of ten, but about one magnetic run in fifty ended in another state."}, "notes": ["A learned potential took the relaxation's first steps, and DFT finished it. No distortion of lower symmetry was looked for, except any that an order of spins or orbitals brings, so the crystal may be unstable against one.", "The hull is built from a list of measured and predicted phases of these elements, in the same method. Most of those were relaxed by a learned potential and then loosely by DFT, which in a few left the potential's cell as it was.", "In our tests the cohesive energies of 22 transition metals missed by 0.4 eV per atom on average, and a compound carries its elements' errors in proportion.", "The states at the Fermi level are averaged over about 0.1 eV.", "A label such as Pd1 counts that element's sites, in the structure's order.", "The formation energy is relative to bcc Mo, ferromagnetic fcc Ni and fcc Pd (ferromagnetic in r²SCAN, unlike the real metal; the moments lower that metal by about 10 meV per Pd atom).", "Our list of phases has no other structure of this formula, so none was compared.", "r²SCAN can give a metal moments that are too large, or that the real one lacks, and can choose the wrong order."], "structure": {"cell": {"a": 3.85, "b": 11.579, "c": 11.726}, "sites": [["Mo", "8h", 0, 0.3308, 0], ["Ni", "4a", 0, 0, 0], ["Pd", "8i", 0, 0, 0.3399], ["Pd", "16m", 0, 0.1648, 0.1609]], "relaxed_in": "r²SCAN", "before_relaxation": {"source": "a calculated one from the Alexandria database", "space_group": "Fmmm", "cell": {"a": 3.89, "b": 11.703, "c": 11.831}, "sites": [["Mo", "8h", 0, 0.3319, 0], ["Ni", "4a", 0, 0, 0], ["Pd", "8i", 0, 0, 0.3398], ["Pd", "16m", 0, 0.1653, 0.1605]]}}, "values": {"formation_energy_eV_per_atom": -0.044, "energy_above_hull_meV_per_atom": 37, "cohesive_energy_eV_per_atom": 4.55, "band_gap_eV": 0.0, "states_at_fermi_level_per_eV_per_atom": 0.83, "unenhanced_sommerfeld_coefficient_mJ_per_K2_per_mol_of_atoms": 1.95, "density_g_per_cm3": 11.3, "volume_Å3_per_atom": 14.52, "magnetic_order": "ferromagnetic", "kind_of_order_is_decided_in_this_method": true, "net_moment_μB_per_formula_unit": 1.21, "dimensions_of_bonding": 3, "is_polar": false, "nearest_neighbours_Å": {"Ni–Pd": 2.68, "Mo–Mo": 2.69}, "neighbours": {"Mo": "2 Mo at 2.69 Å, 8 Pd (2 at 2.69, 4 at 2.70 and 2 at 2.71 Å) and 2 Ni at 2.75 Å [cuboctahedron]", "Ni": "8 Pd (4 at 2.68 and 4 at 2.69 Å) and 4 Mo at 2.75 Å [cuboctahedron]", "Pd1": "2 Ni at 2.69 Å, 8 Pd (4 at 2.71, 2 at 2.84 and 2 at 2.85 Å) and 2 Mo at 2.71 Å [cuboctahedron]", "Pd2": "1 Ni at 2.68 Å, 3 Mo (1 at 2.69 and 2 at 2.70 Å) and 8 Pd at 2.71 to 2.88 Å [cuboctahedron]"}, "shortest_distances_of_other_pairs_Å": {"Ni–Ni": 3.85}, "lowest_mixture_of_other_formulas": [{"formula": "MoPd8", "space_group": "I4/mmm", "share_of_atoms": 0.444, "formation_energy_eV_per_atom": -0.092, "structure_is_from": "Alexandria"}, {"formula": "MoPd2", "space_group": "Immm", "share_of_atoms": 0.407, "formation_energy_eV_per_atom": -0.079, "structure_is_from": "the Materials Project"}, {"formula": "MoNi3", "space_group": "Pmmn", "share_of_atoms": 0.148, "formation_energy_eV_per_atom": -0.054, "structure_is_from": "the Materials Project"}], "energy_above_that_mixture_meV_per_atom": 37}, "run_times": {"relaxation_and_ground_state": ["The learned potential PET-OMat, first guess at the structure, which DFT may not use (9 atoms): 14 s on 4 vCPUs (AMD EPYC).", "r²SCAN single point, 6 runs (9 atoms): from 14 s (81 k-points, spin-polarised) to 28 s (360 k-points, spin-polarised, light settings) on 4 vCPUs (AMD EPYC), summing to 2.2 min.", "r²SCAN single point, 9 runs (spin-polarised): from 15 s (9 atoms, 648 k-points) to 1.8 min (36 atoms, 320 k-points) on 16 vCPUs (AMD EPYC), summing to 5.5 min.", "r²SCAN relaxation, 3 runs (spin-polarised): from 17 s (9 atoms, 375 k-points, 5 steps) to 70 s (36 atoms, 80 k-points, 4 steps) on 16 vCPUs (AMD EPYC), summing to 1.9 min.", "r²SCAN single point with band energies (9 atoms, 1,280 k-points, bands at 259 k-points, spin-polarised): 41 s on 16 vCPUs (AMD EPYC).", "Together these used 2.3 vCPU-hours."]}}